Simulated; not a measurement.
{"series": "Ce on Ga in β-Ga₂O₃", "what_changes": "the dopant's concentration, and with it the shape of its ordered array", "about": "These values are gathered from the members' own records, and the series may have further members that aren't given here. A pair of members is compared in the methods that have both. The methods disagree on it if two put it in opposite orders, each by more than any stated margin, and it's otherwise too close to tell if one is within that margin. Signs are counted likewise. A percentage is null where the mean size is within the margin. Agreement between methods doesn't show that they're right.", "quantities": [{"quantity": "free electrons for each dopant, with holes negative", "methods_and_checks": ["Plane-wave PAW calculations in VASP 6.6.1 (our patched build) of ordered supercells with the undoped lattice, on r²SCAN's structures (with rVV10 in a layered host), with no spin–orbit coupling. Our own script unfolds their bands onto the host's."], "members": [{"member": "1.67% of the Ga sites (6.3×10²⁰ cm⁻³)", "note": "It takes the site Ga 4i, beside 6 O. In r²SCAN, TASK and LAK it has a moment. In r²SCAN, TASK and LAK its own states pin the Fermi level, so its carriers are a rough estimate, which is very sensitive to its bonds and the k-mesh.", "r²SCAN": 0.28, "TASK": 0.24, "LAK": 0.24}, {"member": "2.5% of the Ga sites (9.5×10²⁰ cm⁻³)", "note": "It takes the site Ga 4i, beside 6 O. In r²SCAN, TASK and LAK it has a moment. In r²SCAN, TASK and LAK its own states pin the Fermi level, so its carriers are a rough estimate, which is very sensitive to its bonds and the k-mesh. In TASK a band edge isn't well defined.", "r²SCAN": 0.3, "TASK": 0.26, "LAK": 0.26}, {"member": "4.17% of the Ga sites (1.6×10²¹ cm⁻³)", "note": "It takes the site Ga 4i, beside 6 O. In HSE06, r²SCAN, TASK and LAK it has a moment. In r²SCAN, TASK and LAK its own states pin the Fermi level, so its carriers are a rough estimate, which is very sensitive to its bonds and the k-mesh. In HSE06 other states lie between the host's edges, so the cell's own gap is narrower.", "HSE06": 0.0, "r²SCAN": 0.2, "TASK": 0.1, "LAK": 0.1}, {"member": "8.33% of the Ga sites (3.2×10²¹ cm⁻³)", "note": "It takes the site Ga 4i, beside 6 O. In HSE06, r²SCAN, TASK and LAK it has a moment. In r²SCAN, TASK and LAK its own states pin the Fermi level, so its carriers are a rough estimate, which is very sensitive to its bonds and the k-mesh. In HSE06, TASK and LAK a band edge isn't well defined.", "HSE06": 0.0, "r²SCAN": 0.12, "TASK": 0.08, "LAK": 0.08}], "agreement": {"margin": 0.15, "all methods": {"on_each_member's_sign": {"agree": 2, "disagree": 0, "too_close_to_tell": 2}, "on_each_pair's_order": {"agree": 2, "disagree": 0, "too_close_to_tell": 4}}, "TASK against r²SCAN": {"on_each_member's_sign": {"agree": 2, "disagree": 0, "too_close_to_tell": 2}, "on_each_pair's_order": {"agree": 2, "disagree": 0, "too_close_to_tell": 4}, "mean_difference": -0.055, "mean_absolute_difference_as_percent_of_the_mean_size": 24.4, "mean_absolute_difference_in_changes_between_members_as_percent_of_their_mean_size": null}, "LAK against r²SCAN": {"on_each_member's_sign": {"agree": 2, "disagree": 0, "too_close_to_tell": 2}, "on_each_pair's_order": {"agree": 2, "disagree": 0, "too_close_to_tell": 4}, "mean_difference": -0.055, "mean_absolute_difference_as_percent_of_the_mean_size": 24.4, "mean_absolute_difference_in_changes_between_members_as_percent_of_their_mean_size": null}, "HSE06 against r²SCAN": {"on_each_member's_sign": {"agree": 0, "disagree": 0, "too_close_to_tell": 2}, "on_each_pair's_order": {"agree": 0, "disagree": 0, "too_close_to_tell": 1}, "mean_difference": -0.16, "mean_absolute_difference_as_percent_of_the_mean_size": 100.0, "mean_absolute_difference_in_changes_between_members_as_percent_of_their_mean_size": null}}}, {"quantity": "the gap between the cell's own filled and empty bands, at the undoped lattice, in eV", "methods_and_checks": ["Plane-wave PAW calculations in VASP 6.6.1 (our patched build) of ordered supercells with the undoped lattice, on r²SCAN's structures (with rVV10 in a layered host), with no spin–orbit coupling. Our own script unfolds their bands onto the host's. It's over the k-points that were run, and counts the dopant's own bands. It's negative where they overlap, and isn't given where the carriers are clearly free or a band is partly filled. "], "members": [{"member": "1.67% of the Ga sites (6.3×10²⁰ cm⁻³)", "note": "It takes the site Ga 4i, beside 6 O. In r²SCAN, TASK and LAK it has a moment. In r²SCAN, TASK and LAK its own states pin the Fermi level, so its carriers are a rough estimate, which is very sensitive to its bonds and the k-mesh."}, {"member": "2.5% of the Ga sites (9.5×10²⁰ cm⁻³)", "note": "It takes the site Ga 4i, beside 6 O. In r²SCAN, TASK and LAK it has a moment. In r²SCAN, TASK and LAK its own states pin the Fermi level, so its carriers are a rough estimate, which is very sensitive to its bonds and the k-mesh. In TASK a band edge isn't well defined."}, {"member": "4.17% of the Ga sites (1.6×10²¹ cm⁻³)", "note": "It takes the site Ga 4i, beside 6 O. In HSE06, r²SCAN, TASK and LAK it has a moment. In r²SCAN, TASK and LAK its own states pin the Fermi level, so its carriers are a rough estimate, which is very sensitive to its bonds and the k-mesh. In HSE06 other states lie between the host's edges, so the cell's own gap is narrower.", "HSE06": 0.577}, {"member": "8.33% of the Ga sites (3.2×10²¹ cm⁻³)", "note": "It takes the site Ga 4i, beside 6 O. In HSE06, r²SCAN, TASK and LAK it has a moment. In r²SCAN, TASK and LAK its own states pin the Fermi level, so its carriers are a rough estimate, which is very sensitive to its bonds and the k-mesh. In HSE06, TASK and LAK a band edge isn't well defined.", "HSE06": 0.82}]}, {"quantity": "the change in the gap between the host's band edges, at the undoped lattice, in eV", "methods_and_checks": ["Plane-wave PAW calculations in VASP 6.6.1 (our patched build) of ordered supercells with the undoped lattice, on r²SCAN's structures (with rVV10 in a layered host), with no spin–orbit coupling. Our own script unfolds their bands onto the host's. None of these functionals has the carriers' dynamical screening, which narrows a real doped crystal's gap, and only the hybrid has part of their exchange. The gap's narrowing by carriers missed our check: for Si in β-Ga₂O₃ and Zn in GaAs, HSE06 gave only about 12% of that inferred from measurements, and the meta-GGAs about 5%. For 11 isovalent dopants in tetrahedral hosts and In₂O₃, HSE06's change of gap, with the lattice free, always had the measured sign, and a median error of 0.02 eV, or 18% (15 to 34% in the meta-GGAs). It missed our check on the differences between one host's dopants. The array's shape matters. For 147 dopants in two shapes of cell, scaled to one concentration, r²SCAN's change of gap differed by a median of 0.012 eV (28% of it), and for one in ten by over 0.04 eV, or more than its own size. The edges are the host's own, at a point 0.70 Å⁻¹ from Γ and at Γ, and each is the mean of any states that the dopant splits, at one k-point of the cell. Its own states, a split-off one or another valley may lie further into the gap."], "members": [{"member": "1.67% of the Ga sites (6.3×10²⁰ cm⁻³)", "note": "It takes the site Ga 4i, beside 6 O. In r²SCAN, TASK and LAK it has a moment. In r²SCAN, TASK and LAK its own states pin the Fermi level, so its carriers are a rough estimate, which is very sensitive to its bonds and the k-mesh.", "r²SCAN": 0.073, "TASK": 0.066, "LAK": 0.077}, {"member": "2.5% of the Ga sites (9.5×10²⁰ cm⁻³)", "note": "It takes the site Ga 4i, beside 6 O. In r²SCAN, TASK and LAK it has a moment. In r²SCAN, TASK and LAK its own states pin the Fermi level, so its carriers are a rough estimate, which is very sensitive to its bonds and the k-mesh. In TASK a band edge isn't well defined.", "r²SCAN": 0.108, "LAK": 0.108}, {"member": "4.17% of the Ga sites (1.6×10²¹ cm⁻³)", "note": "It takes the site Ga 4i, beside 6 O. In HSE06, r²SCAN, TASK and LAK it has a moment. In r²SCAN, TASK and LAK its own states pin the Fermi level, so its carriers are a rough estimate, which is very sensitive to its bonds and the k-mesh. In HSE06 other states lie between the host's edges, so the cell's own gap is narrower.", "HSE06": 0.169, "r²SCAN": 0.185, "TASK": 0.161, "LAK": 0.189}, {"member": "8.33% of the Ga sites (3.2×10²¹ cm⁻³)", "note": "It takes the site Ga 4i, beside 6 O. In HSE06, r²SCAN, TASK and LAK it has a moment. In r²SCAN, TASK and LAK its own states pin the Fermi level, so its carriers are a rough estimate, which is very sensitive to its bonds and the k-mesh. In HSE06, TASK and LAK a band edge isn't well defined.", "r²SCAN": 0.357}], "agreement": {"margin": 0.01, "all methods": {"on_each_member's_sign": {"agree": 3, "disagree": 0}, "on_each_pair's_order": {"agree": 3, "disagree": 0}}, "LAK against r²SCAN": {"on_each_member's_sign": {"agree": 3, "disagree": 0}, "on_each_pair's_order": {"agree": 3, "disagree": 0}, "mean_difference": 0.00267, "mean_absolute_difference_as_percent_of_the_mean_size": 2.2, "mean_absolute_difference_in_changes_between_members_as_percent_of_their_mean_size": 3.6}, "TASK against r²SCAN": {"on_each_member's_sign": {"agree": 2, "disagree": 0}, "on_each_pair's_order": {"agree": 1, "disagree": 0}, "mean_difference": -0.0155, "mean_absolute_difference_as_percent_of_the_mean_size": 12.0, "mean_absolute_difference_in_changes_between_members_as_percent_of_their_mean_size": 15.2}}}, {"quantity": "the change in the gap once the lattice is free, in eV", "methods_and_checks": ["Plane-wave PAW calculations in VASP 6.6.1 (our patched build) of ordered supercells with the undoped lattice, on r²SCAN's structures (with rVV10 in a layered host), with no spin–orbit coupling. Our own script unfolds their bands onto the host's. None of these functionals has the carriers' dynamical screening, which narrows a real doped crystal's gap, and only the hybrid has part of their exchange. The gap's narrowing by carriers missed our check: for Si in β-Ga₂O₃ and Zn in GaAs, HSE06 gave only about 12% of that inferred from measurements, and the meta-GGAs about 5%. For 11 isovalent dopants in tetrahedral hosts and In₂O₃, HSE06's change of gap, with the lattice free, always had the measured sign, and a median error of 0.02 eV, or 18% (15 to 34% in the meta-GGAs). It missed our check on the differences between one host's dopants. The array's shape matters. For 147 dopants in two shapes of cell, scaled to one concentration, r²SCAN's change of gap differed by a median of 0.012 eV (28% of it), and for one in ten by over 0.04 eV, or more than its own size. The edges are the host's own, at a point 0.70 Å⁻¹ from Γ and at Γ, and each is the mean of any states that the dopant splits, at one k-point of the cell. Its own states, a split-off one or another valley may lie further into the gap. To that is added the undoped host's change of gap, in r²SCAN, under the strain that would free the doped cell."], "members": [{"member": "1.67% of the Ga sites (6.3×10²⁰ cm⁻³)", "note": "It takes the site Ga 4i, beside 6 O. In r²SCAN, TASK and LAK it has a moment. In r²SCAN, TASK and LAK its own states pin the Fermi level, so its carriers are a rough estimate, which is very sensitive to its bonds and the k-mesh.", "r²SCAN": -0.02, "TASK": -0.027, "LAK": -0.016}, {"member": "2.5% of the Ga sites (9.5×10²⁰ cm⁻³)", "note": "It takes the site Ga 4i, beside 6 O. In r²SCAN, TASK and LAK it has a moment. In r²SCAN, TASK and LAK its own states pin the Fermi level, so its carriers are a rough estimate, which is very sensitive to its bonds and the k-mesh. In TASK a band edge isn't well defined.", "r²SCAN": -0.03, "LAK": -0.03}, {"member": "4.17% of the Ga sites (1.6×10²¹ cm⁻³)", "note": "It takes the site Ga 4i, beside 6 O. In HSE06, r²SCAN, TASK and LAK it has a moment. In r²SCAN, TASK and LAK its own states pin the Fermi level, so its carriers are a rough estimate, which is very sensitive to its bonds and the k-mesh. In HSE06 other states lie between the host's edges, so the cell's own gap is narrower.", "HSE06": -0.059, "r²SCAN": -0.043, "TASK": -0.066, "LAK": -0.038}, {"member": "8.33% of the Ga sites (3.2×10²¹ cm⁻³)", "note": "It takes the site Ga 4i, beside 6 O. In HSE06, r²SCAN, TASK and LAK it has a moment. In r²SCAN, TASK and LAK its own states pin the Fermi level, so its carriers are a rough estimate, which is very sensitive to its bonds and the k-mesh. In HSE06, TASK and LAK a band edge isn't well defined.", "r²SCAN": -0.073}], "agreement": {"margin": 0.01, "all methods": {"on_each_member's_sign": {"agree": 3, "disagree": 0}, "on_each_pair's_order": {"agree": 1, "disagree": 0, "too_close_to_tell": 2}}, "LAK against r²SCAN": {"on_each_member's_sign": {"agree": 3, "disagree": 0}, "on_each_pair's_order": {"agree": 1, "disagree": 0, "too_close_to_tell": 2}, "mean_difference": 0.003, "mean_absolute_difference_as_percent_of_the_mean_size": 9.7, "mean_absolute_difference_in_changes_between_members_as_percent_of_their_mean_size": 21.7}, "TASK against r²SCAN": {"on_each_member's_sign": {"agree": 2, "disagree": 0}, "on_each_pair's_order": {"agree": 1, "disagree": 0}, "mean_difference": -0.015, "mean_absolute_difference_as_percent_of_the_mean_size": 47.6, "mean_absolute_difference_in_changes_between_members_as_percent_of_their_mean_size": 69.6}}}, {"quantity": "the Fermi level's depth into the conduction band, in eV", "methods_and_checks": ["Plane-wave PAW calculations in VASP 6.6.1 (our patched build) of ordered supercells with the undoped lattice, on r²SCAN's structures (with rVV10 in a layered host), with no spin–orbit coupling. Our own script unfolds their bands onto the host's. The rise of the absorption edge, or of the Fermi level over the valence edge, missed our check: for 10 donors in oxides and GaN, HSE06's was always above the measured one, by a median of 0.24 eV, or 82%, and the meta-GGAs' by 0.23 to 0.29 eV. It had the right order in 39 of the 41 pairs of one lab's samples that differ by over 0.05 eV. Between two shapes of cell, for 120 donors and acceptors in r²SCAN, the dopant's effect on the Fermi level differed by a median of 0.006 eV (2% of its depth), and for one in ten by over 0.04 eV (9%). Its effect on the mass differed by under 4% of the mass for nine in ten."], "members": [{"member": "1.67% of the Ga sites (6.3×10²⁰ cm⁻³)", "note": "It takes the site Ga 4i, beside 6 O. In r²SCAN, TASK and LAK it has a moment. In r²SCAN, TASK and LAK its own states pin the Fermi level, so its carriers are a rough estimate, which is very sensitive to its bonds and the k-mesh.", "r²SCAN": 0.393, "TASK": 0.323, "LAK": 0.347}, {"member": "2.5% of the Ga sites (9.5×10²⁰ cm⁻³)", "note": "It takes the site Ga 4i, beside 6 O. In r²SCAN, TASK and LAK it has a moment. In r²SCAN, TASK and LAK its own states pin the Fermi level, so its carriers are a rough estimate, which is very sensitive to its bonds and the k-mesh. In TASK a band edge isn't well defined.", "r²SCAN": 0.519, "TASK": 0.433, "LAK": 0.463}, {"member": "4.17% of the Ga sites (1.6×10²¹ cm⁻³)", "note": "It takes the site Ga 4i, beside 6 O. In HSE06, r²SCAN, TASK and LAK it has a moment. In r²SCAN, TASK and LAK its own states pin the Fermi level, so its carriers are a rough estimate, which is very sensitive to its bonds and the k-mesh. In HSE06 other states lie between the host's edges, so the cell's own gap is narrower.", "r²SCAN": 0.543, "TASK": 0.324, "LAK": 0.35}, {"member": "8.33% of the Ga sites (3.2×10²¹ cm⁻³)", "note": "It takes the site Ga 4i, beside 6 O. In HSE06, r²SCAN, TASK and LAK it has a moment. In r²SCAN, TASK and LAK its own states pin the Fermi level, so its carriers are a rough estimate, which is very sensitive to its bonds and the k-mesh. In HSE06, TASK and LAK a band edge isn't well defined.", "r²SCAN": 0.597, "TASK": 0.45, "LAK": 0.437}], "agreement": {"margin": 0.03, "all methods": {"on_each_member's_sign": {"agree": 4, "disagree": 0}, "on_each_pair's_order": {"agree": 3, "disagree": 0, "too_close_to_tell": 3}}, "TASK against r²SCAN": {"on_each_member's_sign": {"agree": 4, "disagree": 0}, "on_each_pair's_order": {"agree": 3, "disagree": 0, "too_close_to_tell": 3}, "mean_difference": -0.131, "mean_absolute_difference_as_percent_of_the_mean_size": 25.4, "mean_absolute_difference_in_changes_between_members_as_percent_of_their_mean_size": 79.9}, "LAK against r²SCAN": {"on_each_member's_sign": {"agree": 4, "disagree": 0}, "on_each_pair's_order": {"agree": 3, "disagree": 0, "too_close_to_tell": 3}, "mean_difference": -0.114, "mean_absolute_difference_as_percent_of_the_mean_size": 22.2, "mean_absolute_difference_in_changes_between_members_as_percent_of_their_mean_size": 85.7}}}, {"quantity": "the rise of the vertical absorption edge with electrons, at the undoped lattice, in eV", "methods_and_checks": ["Plane-wave PAW calculations in VASP 6.6.1 (our patched build) of ordered supercells with the undoped lattice, on r²SCAN's structures (with rVV10 in a layered host), with no spin–orbit coupling. Our own script unfolds their bands onto the host's. None of these functionals has the carriers' dynamical screening, which narrows a real doped crystal's gap, and only the hybrid has part of their exchange. The rise of the absorption edge, or of the Fermi level over the valence edge, missed our check: for 10 donors in oxides and GaN, HSE06's was always above the measured one, by a median of 0.24 eV, or 82%, and the meta-GGAs' by 0.23 to 0.29 eV. It had the right order in 39 of the 41 pairs of one lab's samples that differ by over 0.05 eV."], "members": [{"member": "1.67% of the Ga sites (6.3×10²⁰ cm⁻³)", "note": "It takes the site Ga 4i, beside 6 O. In r²SCAN, TASK and LAK it has a moment. In r²SCAN, TASK and LAK its own states pin the Fermi level, so its carriers are a rough estimate, which is very sensitive to its bonds and the k-mesh.", "r²SCAN": 0.465, "TASK": 0.387, "LAK": 0.423}, {"member": "2.5% of the Ga sites (9.5×10²⁰ cm⁻³)", "note": "It takes the site Ga 4i, beside 6 O. In r²SCAN, TASK and LAK it has a moment. In r²SCAN, TASK and LAK its own states pin the Fermi level, so its carriers are a rough estimate, which is very sensitive to its bonds and the k-mesh. In TASK a band edge isn't well defined.", "r²SCAN": 0.626, "LAK": 0.571}, {"member": "4.17% of the Ga sites (1.6×10²¹ cm⁻³)", "note": "It takes the site Ga 4i, beside 6 O. In HSE06, r²SCAN, TASK and LAK it has a moment. In r²SCAN, TASK and LAK its own states pin the Fermi level, so its carriers are a rough estimate, which is very sensitive to its bonds and the k-mesh. In HSE06 other states lie between the host's edges, so the cell's own gap is narrower.", "r²SCAN": 0.728, "TASK": 0.485, "LAK": 0.537}, {"member": "8.33% of the Ga sites (3.2×10²¹ cm⁻³)", "note": "It takes the site Ga 4i, beside 6 O. In HSE06, r²SCAN, TASK and LAK it has a moment. In r²SCAN, TASK and LAK its own states pin the Fermi level, so its carriers are a rough estimate, which is very sensitive to its bonds and the k-mesh. In HSE06, TASK and LAK a band edge isn't well defined.", "r²SCAN": 0.952}], "agreement": {"margin": 0.03, "all methods": {"on_each_member's_sign": {"agree": 3, "disagree": 0}, "on_each_pair's_order": {"agree": 2, "disagree": 1}}, "LAK against r²SCAN": {"on_each_member's_sign": {"agree": 3, "disagree": 0}, "on_each_pair's_order": {"agree": 2, "disagree": 1}, "mean_difference": -0.096, "mean_absolute_difference_as_percent_of_the_mean_size": 15.8, "mean_absolute_difference_in_changes_between_members_as_percent_of_their_mean_size": 56.7}, "TASK against r²SCAN": {"on_each_member's_sign": {"agree": 2, "disagree": 0}, "on_each_pair's_order": {"agree": 1, "disagree": 0}, "mean_difference": -0.161, "mean_absolute_difference_as_percent_of_the_mean_size": 26.9, "mean_absolute_difference_in_changes_between_members_as_percent_of_their_mean_size": 62.7}}}, {"quantity": "the lattice's mean linear strain over the dopants' density, in Å³", "methods_and_checks": ["r²SCAN in VASP 6.6.1 (our patched build): the stress of an ordered supercell, relaxed at the undoped lattice, over the host's stiffness. Against measured lattices, for 17 dopants in Si, Ge, diamond, GaAs, GaSb and two oxides, the median error in the strain over the dopants' density was 0.25 Å³, or 9%, with every sign right, which passed our check. In those oxides, Nb's in SrTiO₃ was 1% too large, and Sn's in In₂O₃ 37% too small. It has no layered host. "], "members": [{"member": "1.67% of the Ga sites (6.3×10²⁰ cm⁻³)", "note": "It takes the site Ga 4i, beside 6 O. In r²SCAN, TASK and LAK it has a moment. In r²SCAN, TASK and LAK its own states pin the Fermi level, so its carriers are a rough estimate, which is very sensitive to its bonds and the k-mesh.", "r²SCAN": 6.17}, {"member": "2.5% of the Ga sites (9.5×10²⁰ cm⁻³)", "note": "It takes the site Ga 4i, beside 6 O. In r²SCAN, TASK and LAK it has a moment. In r²SCAN, TASK and LAK its own states pin the Fermi level, so its carriers are a rough estimate, which is very sensitive to its bonds and the k-mesh. In TASK a band edge isn't well defined.", "r²SCAN": 6.09}, {"member": "4.17% of the Ga sites (1.6×10²¹ cm⁻³)", "note": "It takes the site Ga 4i, beside 6 O. In HSE06, r²SCAN, TASK and LAK it has a moment. In r²SCAN, TASK and LAK its own states pin the Fermi level, so its carriers are a rough estimate, which is very sensitive to its bonds and the k-mesh. In HSE06 other states lie between the host's edges, so the cell's own gap is narrower.", "r²SCAN": 6.03}, {"member": "8.33% of the Ga sites (3.2×10²¹ cm⁻³)", "note": "It takes the site Ga 4i, beside 6 O. In HSE06, r²SCAN, TASK and LAK it has a moment. In r²SCAN, TASK and LAK its own states pin the Fermi level, so its carriers are a rough estimate, which is very sensitive to its bonds and the k-mesh. In HSE06, TASK and LAK a band edge isn't well defined.", "r²SCAN": 5.66}]}]}